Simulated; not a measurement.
{"formula": "PaTe2I2", "space_group": "C2/m", "property": "band gap", "method": {"name": "HSE06, without phonons or spin–orbit coupling", "program": "dft", "known_error": "We have no test on such magnets, and in our tests on four magnetic dioxides of actinides HSE06 missed the measured gap by 0.3 eV on average."}, "notes": ["Whether the gap is direct is judged in the zone of the magnetic cell, which is twice as large as the crystal's primitive cell and folds its bands.", "HSE06 with spin–orbit coupling isn't set up here for magnets.", "Spin–orbit coupling, which is left out, splits a partly filled f shell, and may change this gap markedly.", "The remaining notes are on the crystal's structure and ground state.", "Few compounds of Pa have been made, so a missing competing phase is likelier than usual.", "A partly filled 5f shell has several states in r²SCAN, and a calculation can end in one that is up to 0.1 eV per atom above the lowest, with another gap and another ranking of the magnetic orders. In our tests, r²SCAN's volumes for metals with moments on uranium, plutonium or americium ran from 6% too small to 15% too large.", "The ground state's moments on protactinium are the spins alone, without the orbital moments that spin–orbit coupling brings. The real moments on protactinium, and their order, may be quite different, and in many such metals they vanish.", "DFT can miss strong correlation in the 5f bands of protactinium, so the real states at the Fermi level may be quite different.", "Without a U, r²SCAN+rVV10 can turn an insulating oxide or halide with moments into a metal.", "r²SCAN+rVV10 can give a metal moments that are too large, or that the real one lacks, and can choose the wrong order."], "caution": "The crystal's structure or ground state is in some doubt; see the notes after the results.", "structure": {"cell": {"a": 7.554, "b": 14.061, "c": 7.69, "beta": 110.94}, "sites": [["Pa", "4g", 0, 0.1375, 0], ["Te", "4i", 0.1317, 0, 0.346], ["Te", "4i", 0.3496, 0, 0.1249], ["I", "8j", 0.2295, 0.2088, 0.7482]], "relaxed_in": "r²SCAN+rVV10", "starting_structure": "a calculated one from the Alexandria database"}, "values": {"band_gap_eV": 1.15, "gap_type": "direct", "least_direct_gap_eV": 1.15, "band_gap_with_spin_orbit_eV": null}, "ground_state": {"method": "r²SCAN+rVV10", "program": "dft", "energy_above_hull_meV_per_atom": 0, "band_gap_eV": 0.0, "band_gap_with_spin_orbit_eV": 0.0, "magnetic_order": "antiferromagnetic", "kind_of_order_is_decided_in_this_method": false}, "notes_on_the_results": {"notes": ["The structure was relaxed as a metal's, since r²SCAN+rVV10 leaves it no gap.", "The remaining notes are on the crystal's structure and ground state.", "The magnetic order is undecided, since the lowest states are too close to rank with confidence.", "In its magnetic order, a distortion strains the crystal by up to 0.2% and shifts atoms by up to 0.03 Å, which is averaged out in the structure that is given.", "Spin–orbit coupling takes the ground state's density of states at the Fermi level from 0.19 to 0.27 per eV per atom."]}, "run_times": {"this_property": ["HSE06 single point with band energies, 2 runs (20 atoms, 12 k-points, bands at 8 k-points, spin-polarised): 41 to 60 min each on 32 vCPUs.", "PBEsol+U single point, 2 runs (20 atoms, 4 k-points, spin-polarised): 32 s to 2.9 min each on 4 vCPUs (Intel Xeon).", "PBEsol+U single point (20 atoms, 4 k-points, spin-polarised): 3.5 min on 16 vCPUs (Intel Xeon).", "PBEsol+U search for the lowest filling of the orbitals (20 atoms, 4 k-points, spin-polarised, light settings): 11 min on 4 vCPUs (Intel Xeon).", "Together these used 56 vCPU-hours."]}}